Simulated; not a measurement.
{"formula": "BaMgAuAl2", "space_group": "Imm2", "property": "optical response and colour of a metal", "method": {"name": "r²SCAN", "program": "dft", "known_error": "In our tests on 21 metals, its reflectance near 633 nm missed the measured one by 4 percentage points in the median, but by 19 to 28 in copper, TiN and AuAl₂, and in an earlier test by 38 in VN."}, "notes": ["The spectrum is that of independent particles, without local fields or spin–orbit coupling. The free electrons' damping isn't calculated, but taken as 0.1 eV. The transitions between bands are smeared by 0.1 eV, and their lifetimes, which would smooth peaks and dips, are left out.", "A reflectance is a flat surface's at normal incidence, and the colour is that of its mirror reflection in daylight. They and ε are means over polarisations. The film is free-standing and has that mean ε, and the sunlight is AM1.5G. The sphere is far smaller than the wavelength, and a value for a range is a mean over photon energy.", "r²SCAN puts the filled d bands of Au too high, so any transitions from them begin too low, in a true metal by some tenths of an eV.", "The lowest plasmon is taken as the first energy at which ε₁ rises through zero with an ε₂ under 2, or under 5 if that zero is sharp. The strongest peak of energy loss can lie far higher. Over 8 eV ε₁ often grazes zero, so the plasmon can be many eV wide, and another zero could have counted. Its energy hasn't been tested against measurement."], "structure": {"cell": {"a": 4.568, "b": 4.679, "c": 11.4}, "sites": [["Ba", "2a", 0, 0, 0], ["Mg", "2b", 0, 0.5, 0.249], ["Au", "2a", 0, 0, 0.6204], ["Al", "2a", 0, 0, 0.3891], ["Al", "2b", 0, 0.5, 0.749]], "relaxed_in": "r²SCAN", "starting_structure": "a calculated one from the Alexandria database"}, "values": {"unscreened_plasma_energy_of_free_electrons_eV": 4.35, "least_unscreened_plasma_energy_over_polarisations_eV": 4.01, "polarisation_of_plasmon_and_onset": "along c", "lowest_plasmon_eV": 10.94, "interband_onset_eV": null, "reflectance_percent": {"450 nm": 57, "550 nm": 61, "633 nm": 59, "650 nm": 58}, "permittivity_at_633_nm": {"ε1": -3.8, "ε2": 23}, "interband_ε2": {"0.5 eV": 41, "0.75 eV": 32, "1 eV": 32, "1.25 eV": 28, "1.5 eV": 23, "2 eV": 22, "3 eV": 9.7, "5 eV": 5.4}, "plasmonic_quality_−ε1/ε2_at_633_nm": 0.17, "colour_CIELAB": {"L*": 82, "a*": -2, "b*": 3, "C*": 4}, "sunlight_absorbed_by_an_opaque_piece_percent": 39, "daylight_through_a_10_nm_film_percent": 24, "width_of_hyperbolic_range_eV": 0.0, "absorption_of_a_small_sphere_in_water_um2_per_um3": {"400 to 700 nm": 19, "700 to 1350 nm": 5.4}, "mean_interband_ε2_from_800_to_2500_nm": 30}, "ground_state": {"method": "r²SCAN", "program": "dft", "energy_above_hull_meV_per_atom": 40, "magnetic_order": "none"}, "notes_on_the_results": {"notes": ["The free electrons' plasma energy is 4.35 eV (4.0 along a, 4.3 along b and 4.7 along c). The plasmon is given for light polarised along c, where the crystal conducts best. With the transitions between bands, the lowest plasmon lies at 10.94 eV, where that polarisation's ε₁ rises through zero and ε₂, with the free electrons' part, is 0.69.", "Up to 8 eV, the mean ε₂ of the transitions between bands has a local peak of 42 at 0.5 eV. For light polarised along c, the ε₂ of the transitions between bands is already over 1 at 0.3 eV, the lowest energy that is looked at, so no onset is given. A clear window, in which it stays under 1 just above the plasmon, is looked for only where the plasmon lies under 5 eV.", "At 633 nm, depending on the polarisation, it reflects 63% along a, 57% along b and 57% along c, a contrast of 6 points.", "The absorption of a small sphere of it in water has no strong, clear peak between 0.5 and 5 eV, but rises to 98 μm² per μm³ by 5 eV. The sphere's plasmon needs ε₁ near −3.5 and a small ε₂.", "From 0.79 eV to 1.90 eV, ε₁ is negative for one polarisation and positive for another. But to count as hyperbolic it has to be larger in size than ε₂ in both, and no such range is 0.05 eV wide. Within that stretch it comes nearest at 0.96 eV, where ε is 10 + 27i along a, 2.3 + 36i along b and −25 + 38i along c."]}, "run_times": {"this_property": ["r²SCAN single point with independent-particle optics (5 atoms, 480 k-points, 240-point k-mesh for the optics, 64 bands, k·p interpolation between the k-points): 53 s on 4 vCPUs (AMD EPYC)."]}}